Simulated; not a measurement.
{"formula": "CrAl2", "space_group": "Cmcm", "property": "plasma frequency and Fermi velocity", "method": {"name": "r²SCAN", "program": "The DFT code and BoltzTraP2 26.3.1", "known_error": "In our tests on 28 metals, its plasma frequencies missed the measured ones by 13% in the median and were mostly too high, most of all in the magnets Fe and FeSn, at 1.7 and 2.6 times the measured."}, "notes": ["BoltzTraP2 interpolated the bands from 528 irreducible k-points. The sums over the Fermi surface are at 300 K, without spin–orbit coupling. The plasma frequency is Drude's, unscreened. All electrons are taken to have one mean free path λ, which isn't calculated. Correlations that make electrons heavier are left out.", "These are the figures of the magnetic order that is given, and can change much with that order.", "The remaining notes are on the crystal's structure and ground state.", "r²SCAN puts the magnetic metals Cr, Fe and Co too low in energy beside many of their compounds, so one that has been made can seem unstable, most of all where that element is among its competing phases.", "r²SCAN can give a metal moments that are too large, or that the real one lacks, and can choose the wrong order."], "structure": {"cell": {"a": 3.135, "b": 13.035, "c": 4.146}, "sites": [["Cr", "4c", 0, 0.0937, 0.25], ["Al", "4c", 0, 0.4306, 0.25], ["Al", "4c", 0, 0.754, 0.25]], "relaxed_in": "r²SCAN", "starting_structure": "a calculated one from the Alexandria database"}, "values": {"plasma_frequency_eV": 3.71, "rms_fermi_velocity_1e5_m_per_s": 5.2, "resistivity_times_mean_free_path_1e-16_ohm_m2": 19.3, "lowest_plasma_frequency_eV": 0.9, "highest_plasma_frequency_eV": 4.61, "resistivity_times_mean_free_path_along_best_axis_1e-16_ohm_m2": 12.4, "resistivity_times_mean_free_path_along_worst_axis_1e-16_ohm_m2": 307}, "ground_state": {"method": "r²SCAN", "program": "dft", "energy_above_hull_meV_per_atom": 84, "magnetic_order": "antiferromagnetic"}, "notes_on_the_results": {"notes": ["The plasma frequency is 4.61 eV along c, 4.40 along a and 0.90 along b, with a root mean square of 3.71. On their own k-mesh, these sums have 0.28 states per eV and atom at the Fermi level.", "The resistivity times λ is 12.4 × 10⁻¹⁶ Ω m² along c, 13.9 along a and 307 along b, with a harmonic mean of 19.3.", "The remaining notes are on the crystal's structure and ground state.", "Another structure of this formula, one from Alexandria in space group Pnma, lies 19 meV per atom below the crystal."]}, "run_times": {"this_property": ["r²SCAN single point with band energies, 5 runs (12 atoms, 540 k-points, spin-polarised): from 12 s (bands at 320 k-points) to 27 s (bands at 225 k-points) on 16 vCPUs, summing to 99 s.", "BoltzTraP2, band interpolation and Boltzmann transport, 3 runs (12 atoms, 8 bands): from 7 s (92 irreducible k-points) to 9 s (528 irreducible k-points) on 4 vCPUs (AMD EPYC), summing to 23 s.", "Together these used 28 vCPU-minutes."]}}